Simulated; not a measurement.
{"formula": "Cs3K2NpF9", "space_group": "P-3m1", "property": "magnetic ordering temperature, exchange couplings and magnons", "method": {"name": "r²SCAN+U (U = 1 eV on Np) fit to collinear orders' energies, with a classical Monte Carlo", "program": "The DFT code and UppASD 6.0.2", "known_error": "Our tests had too few crystals with such spins to give its error."}, "notes": ["These values belong to the calculated collinear order, which may well not be the real one, and another order would have others.", "The couplings are from the energies of collinear orders, with the relaxed crystal held. 6 runs were made, in cells of up to 30 atoms. The k-meshes have 18 to 36 points.", "The remaining notes are on the crystal's structure and ground state.", "The ground state's moments on neptunium are the spins alone, without the orbital moments that spin–orbit coupling brings. The real moments on neptunium, and their order, may be quite different, or they may vanish.", "With spin–orbit coupling a gap in r²SCAN+U is usually too narrow, so it needn't be nearer the real one than the gap without.", "r²SCAN+U can choose the wrong magnetic order, or give one to a crystal that really has none."], "caution": "Some of these results are doubtful; see the notes after them.", "values": {"curie_temperature_K": null}, "structure": {"cell": {"a": 6.808, "c": 8.616}, "sites": [["Cs", "1a", 0, 0, 0], ["Cs", "2d", "1/3", "2/3", 0.2434], ["K", "2d", "1/3", "2/3", 0.8172], ["Np", "1b", 0, 0, 0.5], ["F", "3e", 0.5, 0, 0], ["F", "6i", 0.1471, 0.8529, 0.6509]], "relaxed_in": "r²SCAN+U (U = 1 eV on Np)", "starting_structure": "a calculated one from the Alexandria database"}, "ground_state": {"method": "r²SCAN+U", "program": "dft", "energy_above_hull_meV_per_atom": 35, "magnetic_order": "ferromagnetic", "kind_of_order_is_decided_in_this_method": false}, "notes_on_the_results": {"notes": ["Because of the f moments of Np, none of the figures below is given as a value.", "They are fitted to E = −Σ J e·e over pairs of unit vectors, so a positive J favours parallel spins. There are 2 couplings, out to 8.6 Å, which take in those of longer bonds. The fit misses the energies by 0.00 meV per spin, where those energies span 0.00 meV per spin. The spins are Np 3.0 μB, by the orders' net moments. Spin–orbit coupling is left out, and the functional describes the f moments of Np badly, so what follows may be far from the truth.", "No coupling reaches 0.01 meV, so its spins are as good as free, and there are no values.", "The remaining notes are on the crystal's structure and ground state.", "The magnetic order is undecided, since the lowest states are too close to rank with confidence."]}, "run_times": {"this_property": ["r²SCAN+U single point, 6 runs (30 atoms, spin-polarised): from 17 s (18 k-points) to 55 s (24 k-points) on 16 vCPUs (Intel Xeon), summing to 3.0 min."]}}